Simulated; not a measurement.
{"formula": "Ba5Nb4O15", "space_group": "P-3m1", "property": "the band gap in LAK, TASK, mTASK or HLE17, semilocal stand-ins for a hybrid", "method": {"name": "a meta-GGA made for gaps, starting from the crystal as relaxed in r²SCAN", "program": "VASP 6.6.1", "settings": {"functional": "TASK"}, "run_in": "TASK", "in_general": "Each meta-GGA is self-consistent on the ground state's structure and magnetic order, without spin–orbit coupling. Against measured gaps, our mean signed errors for s–p semiconductors and for insulators over 4.5 eV were: TASK +0.1 and −0.5 eV, mTASK +0.4 and +0.5, LAK −0.2 and −2.4, HLE17 −0.3 and −1.7, and r²SCAN −0.6 and −2.5. All were low for oxides with empty d shells, and TASK averaged −0.7 in oxides and fluorides. VASP gives the levels, and our own scripts find the band edges. Any check in GPAW calls Libxc through a wrapper of our own for LAK and HLE17, and makes some of its PAW files afresh."}, "values": {"band_gap_in_TASK_in_eV": 3.7, "excess_of_the_least_direct_gap_over_the_band_gap_in_TASK_in_eV": 0.01}, "structure": {"cell": {"a": 5.811, "c": 11.821}, "sites": [["Ba", "1a", 0, 0, 0], ["Ba", "2d", "1/3", "2/3", 0.2083], ["Ba", "2d", "1/3", "2/3", 0.5708], ["Nb", "2c", 0, 0, 0.317], ["Nb", "2d", "1/3", "2/3", 0.8948], ["O", "3e", 0.5, 0, 0], ["O", "6i", 0.1634, 0.8366, 0.3871], ["O", "6i", 0.1696, 0.8304, 0.8082]], "relaxed_in": "r²SCAN", "starting_structure": "a measured one from the Crystallography Open Database"}, "notes_on_the_results": {"notes": ["Band gap in TASK, by VASP, on the structure that r²SCAN gave: 3.70 eV, indirect, from A to Γ. At their nearest, the two edges' k-points lie 0.27 Å⁻¹ apart. The least direct gap is 3.72 eV, at Γ.", "Band gap in r²SCAN itself, by our DFT code in the ground state: 3.21 eV, indirect, from A to Γ."]}, "run_times": {"this_calculation": ["VASP, TASK ground state and band-edge search (24 atoms, 36 k-points): 13 min on 16 vCPUs (AMD EPYC)."]}}